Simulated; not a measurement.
{"series": "dissociative adsorption, as the cover of the other sites changes (reaction: H₂S(g) → SH* + H*; crystal: Ge; face: (001)-2×1; at the two atoms of one dimer (bare Ge and bare Ge))", "what_changes": "the cover of the other sites", "about": "These values are gathered from the members' own records, and the series may have further members that aren't given here. A pair of members is compared in the methods that have both. The methods disagree on it if two put it in opposite orders, each by more than any stated margin, and it's otherwise too close to tell if one is within that margin. Signs are counted likewise. A percentage is null where the mean size is within the margin. Agreement between methods doesn't show that they're right.", "quantities": [{"quantity": "the barrier from the lowest earlier minimum on the surface to the saddle, in eV", "methods_and_checks": [{"for": ["H"], "about": "Plane-wave PAW DFT on slabs in the DFT code, with no zero-point terms. A learned potential proposed the structures, r²SCAN+rVV10 converged them, and any other method is a single point on those. This sort of step missed our check against measurements. Against 3 measured activation energies of hydrides' and HCl's sticking on Si(001) and Ge(001), with zero-point terms added and the lowest of our mechanisms for each, r²SCAN+rVV10 was off by 0.33 eV on average (98% of their mean size), and too low in each. On the same structures the error was 0.26 eV (77%) in HSE06-D3(BJ), 0.21 eV (62%) in rev-vdW-DF2, 0.19 eV (57%) in RPBE. An apparent activation energy of sticking is only a rough measure of the saddle's energy from the gas. RPBE has no dispersion term, so can put a state that dispersion binds, as it does a large adsorbed molecule, far too high. The methods' agreement is therefore also counted without it. A value “on a cluster” is a hybrid's on the slab, corrected to the named method on a cluster that is cut from it, and so isn't independent of that hybrid's."}, {"for": ["none"], "about": "Plane-wave PAW DFT on slabs in the DFT code, with no zero-point terms. A learned potential proposed the structures, r²SCAN+rVV10 converged them, and any other method is a single point on those. This sort of step missed our check against measurements. Against 3 measured activation energies of hydrides' and HCl's sticking on Si(001) and Ge(001), with zero-point terms added and the lowest of our mechanisms for each, r²SCAN+rVV10 was off by 0.33 eV on average (98% of their mean size), and too low in each. On the same structures the error was 0.26 eV (77%) in HSE06-D3(BJ), 0.21 eV (62%) in rev-vdW-DF2, 0.19 eV (57%) in RPBE. An apparent activation energy of sticking is only a rough measure of the saddle's energy from the gas. RPBE has no dispersion term, so can put a state that dispersion binds, as it does a large adsorbed molecule, far too high. The methods' agreement is therefore also counted without it."}], "members": [{"member": "H", "r²SCAN+rVV10": 0.2, "HSE06-D3(BJ)": 0.27, "rev-vdW-DF2": 0.28, "RPBE": 0.3, "ωB97M-V on a cluster": 0.5}, {"member": "none", "r²SCAN+rVV10": 0.32, "HSE06-D3(BJ)": 0.42, "rev-vdW-DF2": 0.38, "RPBE": 0.38}], "agreement": {"margin": 0.03, "all methods but RPBE and ωB97M-V on a cluster": {"on_each_member's_sign": {"agree": 2, "disagree": 0}, "on_each_pair's_order": {"agree": 1, "disagree": 0}}, "all methods": {"on_each_member's_sign": {"agree": 2, "disagree": 0}, "on_each_pair's_order": {"agree": 1, "disagree": 0}}, "HSE06-D3(BJ) against r²SCAN+rVV10": {"on_each_member's_sign": {"agree": 2, "disagree": 0}, "on_each_pair's_order": {"agree": 1, "disagree": 0}, "mean_difference": 0.085, "mean_absolute_difference_as_percent_of_the_mean_size": 32.7, "mean_absolute_difference_in_changes_between_members_as_percent_of_their_mean_size": 25.0}, "rev-vdW-DF2 against r²SCAN+rVV10": {"on_each_member's_sign": {"agree": 2, "disagree": 0}, "on_each_pair's_order": {"agree": 1, "disagree": 0}, "mean_difference": 0.07, "mean_absolute_difference_as_percent_of_the_mean_size": 26.9, "mean_absolute_difference_in_changes_between_members_as_percent_of_their_mean_size": 16.7}, "RPBE against r²SCAN+rVV10": {"on_each_member's_sign": {"agree": 2, "disagree": 0}, "on_each_pair's_order": {"agree": 1, "disagree": 0}, "mean_difference": 0.08, "mean_absolute_difference_as_percent_of_the_mean_size": 30.8, "mean_absolute_difference_in_changes_between_members_as_percent_of_their_mean_size": 33.3}}}, {"quantity": "the largest rise on the whole way from the reactants to the products, any desorption included, in eV", "methods_and_checks": [{"for": ["H"], "about": "Plane-wave PAW DFT on slabs in the DFT code, with no zero-point terms. A learned potential proposed the structures, r²SCAN+rVV10 converged them, and any other method is a single point on those. This sort of step missed our check against measurements. Against 3 measured activation energies of hydrides' and HCl's sticking on Si(001) and Ge(001), with zero-point terms added and the lowest of our mechanisms for each, r²SCAN+rVV10 was off by 0.33 eV on average (98% of their mean size), and too low in each. On the same structures the error was 0.26 eV (77%) in HSE06-D3(BJ), 0.21 eV (62%) in rev-vdW-DF2, 0.19 eV (57%) in RPBE. An apparent activation energy of sticking is only a rough measure of the saddle's energy from the gas. RPBE has no dispersion term, so can put a state that dispersion binds, as it does a large adsorbed molecule, far too high. The methods' agreement is therefore also counted without it. A value “on a cluster” is a hybrid's on the slab, corrected to the named method on a cluster that is cut from it, and so isn't independent of that hybrid's."}, {"for": ["none"], "about": "Plane-wave PAW DFT on slabs in the DFT code, with no zero-point terms. A learned potential proposed the structures, r²SCAN+rVV10 converged them, and any other method is a single point on those. This sort of step missed our check against measurements. Against 3 measured activation energies of hydrides' and HCl's sticking on Si(001) and Ge(001), with zero-point terms added and the lowest of our mechanisms for each, r²SCAN+rVV10 was off by 0.33 eV on average (98% of their mean size), and too low in each. On the same structures the error was 0.26 eV (77%) in HSE06-D3(BJ), 0.21 eV (62%) in rev-vdW-DF2, 0.19 eV (57%) in RPBE. An apparent activation energy of sticking is only a rough measure of the saddle's energy from the gas. RPBE has no dispersion term, so can put a state that dispersion binds, as it does a large adsorbed molecule, far too high. The methods' agreement is therefore also counted without it."}], "members": [{"member": "H", "r²SCAN+rVV10": 0.2, "HSE06-D3(BJ)": 0.27, "rev-vdW-DF2": 0.28, "RPBE": 0.3, "ωB97M-V on a cluster": 0.5}, {"member": "none", "r²SCAN+rVV10": 0.32, "HSE06-D3(BJ)": 0.42, "rev-vdW-DF2": 0.38, "RPBE": 0.38}], "agreement": {"margin": 0.03, "all methods but RPBE and ωB97M-V on a cluster": {"on_each_member's_sign": {"agree": 2, "disagree": 0}, "on_each_pair's_order": {"agree": 1, "disagree": 0}}, "all methods": {"on_each_member's_sign": {"agree": 2, "disagree": 0}, "on_each_pair's_order": {"agree": 1, "disagree": 0}}, "HSE06-D3(BJ) against r²SCAN+rVV10": {"on_each_member's_sign": {"agree": 2, "disagree": 0}, "on_each_pair's_order": {"agree": 1, "disagree": 0}, "mean_difference": 0.085, "mean_absolute_difference_as_percent_of_the_mean_size": 32.7, "mean_absolute_difference_in_changes_between_members_as_percent_of_their_mean_size": 25.0}, "rev-vdW-DF2 against r²SCAN+rVV10": {"on_each_member's_sign": {"agree": 2, "disagree": 0}, "on_each_pair's_order": {"agree": 1, "disagree": 0}, "mean_difference": 0.07, "mean_absolute_difference_as_percent_of_the_mean_size": 26.9, "mean_absolute_difference_in_changes_between_members_as_percent_of_their_mean_size": 16.7}, "RPBE against r²SCAN+rVV10": {"on_each_member's_sign": {"agree": 2, "disagree": 0}, "on_each_pair's_order": {"agree": 1, "disagree": 0}, "mean_difference": 0.08, "mean_absolute_difference_as_percent_of_the_mean_size": 30.8, "mean_absolute_difference_in_changes_between_members_as_percent_of_their_mean_size": 33.3}}}, {"quantity": "the saddle's energy from the gas, in eV", "methods_and_checks": [{"for": ["H"], "about": "Plane-wave PAW DFT on slabs in the DFT code, with no zero-point terms. A learned potential proposed the structures, r²SCAN+rVV10 converged them, and any other method is a single point on those. This sort of step missed our check against measurements. Against 3 measured activation energies of hydrides' and HCl's sticking on Si(001) and Ge(001), with zero-point terms added and the lowest of our mechanisms for each, r²SCAN+rVV10 was off by 0.33 eV on average (98% of their mean size), and too low in each. On the same structures the error was 0.26 eV (77%) in HSE06-D3(BJ), 0.21 eV (62%) in rev-vdW-DF2, 0.19 eV (57%) in RPBE. An apparent activation energy of sticking is only a rough measure of the saddle's energy from the gas. RPBE has no dispersion term, so can put a state that dispersion binds, as it does a large adsorbed molecule, far too high. The methods' agreement is therefore also counted without it. A value “on a cluster” is a hybrid's on the slab, corrected to the named method on a cluster that is cut from it, and so isn't independent of that hybrid's."}, {"for": ["none"], "about": "Plane-wave PAW DFT on slabs in the DFT code, with no zero-point terms. A learned potential proposed the structures, r²SCAN+rVV10 converged them, and any other method is a single point on those. This sort of step missed our check against measurements. Against 3 measured activation energies of hydrides' and HCl's sticking on Si(001) and Ge(001), with zero-point terms added and the lowest of our mechanisms for each, r²SCAN+rVV10 was off by 0.33 eV on average (98% of their mean size), and too low in each. On the same structures the error was 0.26 eV (77%) in HSE06-D3(BJ), 0.21 eV (62%) in rev-vdW-DF2, 0.19 eV (57%) in RPBE. An apparent activation energy of sticking is only a rough measure of the saddle's energy from the gas. RPBE has no dispersion term, so can put a state that dispersion binds, as it does a large adsorbed molecule, far too high. The methods' agreement is therefore also counted without it."}], "members": [{"member": "H", "r²SCAN+rVV10": -0.47, "HSE06-D3(BJ)": -0.45, "rev-vdW-DF2": -0.31, "RPBE": 0.07, "ωB97M-V on a cluster": -0.2}, {"member": "none", "r²SCAN+rVV10": -0.47, "HSE06-D3(BJ)": -0.41, "rev-vdW-DF2": -0.29, "RPBE": 0.12}], "agreement": {"margin": 0.03, "all methods but RPBE and ωB97M-V on a cluster": {"on_each_member's_sign": {"agree": 2, "disagree": 0}, "on_each_pair's_order": {"agree": 0, "disagree": 0, "too_close_to_tell": 1}}, "all methods": {"on_each_member's_sign": {"agree": 0, "disagree": 2}, "on_each_pair's_order": {"agree": 0, "disagree": 0, "too_close_to_tell": 1}}, "HSE06-D3(BJ) against r²SCAN+rVV10": {"on_each_member's_sign": {"agree": 2, "disagree": 0}, "on_each_pair's_order": {"agree": 0, "disagree": 0, "too_close_to_tell": 1}, "mean_difference": 0.04, "mean_absolute_difference_as_percent_of_the_mean_size": 8.5, "mean_absolute_difference_in_changes_between_members_as_percent_of_their_mean_size": null}, "rev-vdW-DF2 against r²SCAN+rVV10": {"on_each_member's_sign": {"agree": 2, "disagree": 0}, "on_each_pair's_order": {"agree": 0, "disagree": 0, "too_close_to_tell": 1}, "mean_difference": 0.17, "mean_absolute_difference_as_percent_of_the_mean_size": 36.2, "mean_absolute_difference_in_changes_between_members_as_percent_of_their_mean_size": null}, "RPBE against r²SCAN+rVV10": {"on_each_member's_sign": {"agree": 0, "disagree": 2}, "on_each_pair's_order": {"agree": 0, "disagree": 0, "too_close_to_tell": 1}, "mean_difference": 0.565, "mean_absolute_difference_as_percent_of_the_mean_size": 120.2, "mean_absolute_difference_in_changes_between_members_as_percent_of_their_mean_size": null}}}, {"quantity": "the adsorption energy, in eV", "methods_and_checks": [{"for": ["H"], "about": "Plane-wave PAW DFT on slabs in the DFT code, with no zero-point terms. A learned potential proposed the structures, r²SCAN+rVV10 converged them, and any other method is a single point on those. This sort of step missed our check against measurements. Against 3 measured activation energies of hydrides' and HCl's sticking on Si(001) and Ge(001), with zero-point terms added and the lowest of our mechanisms for each, r²SCAN+rVV10 was off by 0.33 eV on average (98% of their mean size), and too low in each. On the same structures the error was 0.26 eV (77%) in HSE06-D3(BJ), 0.21 eV (62%) in rev-vdW-DF2, 0.19 eV (57%) in RPBE. An apparent activation energy of sticking is only a rough measure of the saddle's energy from the gas. RPBE has no dispersion term, so can put a state that dispersion binds, as it does a large adsorbed molecule, far too high. The methods' agreement is therefore also counted without it. A value “on a cluster” is a hybrid's on the slab, corrected to the named method on a cluster that is cut from it, and so isn't independent of that hybrid's."}, {"for": ["none"], "about": "Plane-wave PAW DFT on slabs in the DFT code, with no zero-point terms. A learned potential proposed the structures, r²SCAN+rVV10 converged them, and any other method is a single point on those. This sort of step missed our check against measurements. Against 3 measured activation energies of hydrides' and HCl's sticking on Si(001) and Ge(001), with zero-point terms added and the lowest of our mechanisms for each, r²SCAN+rVV10 was off by 0.33 eV on average (98% of their mean size), and too low in each. On the same structures the error was 0.26 eV (77%) in HSE06-D3(BJ), 0.21 eV (62%) in rev-vdW-DF2, 0.19 eV (57%) in RPBE. An apparent activation energy of sticking is only a rough measure of the saddle's energy from the gas. RPBE has no dispersion term, so can put a state that dispersion binds, as it does a large adsorbed molecule, far too high. The methods' agreement is therefore also counted without it."}], "members": [{"member": "H", "r²SCAN+rVV10": -0.67, "HSE06-D3(BJ)": -0.72, "rev-vdW-DF2": -0.59, "RPBE": -0.23, "ωB97M-V on a cluster": -0.7}, {"member": "none", "r²SCAN+rVV10": -0.79, "HSE06-D3(BJ)": -0.83, "rev-vdW-DF2": -0.66, "RPBE": -0.26}], "agreement": {"margin": 0.03, "all methods but RPBE and ωB97M-V on a cluster": {"on_each_member's_sign": {"agree": 2, "disagree": 0}, "on_each_pair's_order": {"agree": 1, "disagree": 0}}, "all methods": {"on_each_member's_sign": {"agree": 2, "disagree": 0}, "on_each_pair's_order": {"agree": 0, "disagree": 0, "too_close_to_tell": 1}}, "HSE06-D3(BJ) against r²SCAN+rVV10": {"on_each_member's_sign": {"agree": 2, "disagree": 0}, "on_each_pair's_order": {"agree": 1, "disagree": 0}, "mean_difference": -0.045, "mean_absolute_difference_as_percent_of_the_mean_size": 6.2, "mean_absolute_difference_in_changes_between_members_as_percent_of_their_mean_size": 8.3}, "rev-vdW-DF2 against r²SCAN+rVV10": {"on_each_member's_sign": {"agree": 2, "disagree": 0}, "on_each_pair's_order": {"agree": 1, "disagree": 0}, "mean_difference": 0.105, "mean_absolute_difference_as_percent_of_the_mean_size": 14.4, "mean_absolute_difference_in_changes_between_members_as_percent_of_their_mean_size": 41.7}, "RPBE against r²SCAN+rVV10": {"on_each_member's_sign": {"agree": 2, "disagree": 0}, "on_each_pair's_order": {"agree": 0, "disagree": 0, "too_close_to_tell": 1}, "mean_difference": 0.485, "mean_absolute_difference_as_percent_of_the_mean_size": 66.4, "mean_absolute_difference_in_changes_between_members_as_percent_of_their_mean_size": 75.0}}}, {"quantity": "the reaction energy, in eV", "methods_and_checks": [{"for": ["H"], "about": "Plane-wave PAW DFT on slabs in the DFT code, with no zero-point terms. A learned potential proposed the structures, r²SCAN+rVV10 converged them, and any other method is a single point on those. This sort of step missed our check against measurements. Against 3 measured activation energies of hydrides' and HCl's sticking on Si(001) and Ge(001), with zero-point terms added and the lowest of our mechanisms for each, r²SCAN+rVV10 was off by 0.33 eV on average (98% of their mean size), and too low in each. On the same structures the error was 0.26 eV (77%) in HSE06-D3(BJ), 0.21 eV (62%) in rev-vdW-DF2, 0.19 eV (57%) in RPBE. An apparent activation energy of sticking is only a rough measure of the saddle's energy from the gas. RPBE has no dispersion term, so can put a state that dispersion binds, as it does a large adsorbed molecule, far too high. The methods' agreement is therefore also counted without it. A value “on a cluster” is a hybrid's on the slab, corrected to the named method on a cluster that is cut from it, and so isn't independent of that hybrid's."}, {"for": ["none"], "about": "Plane-wave PAW DFT on slabs in the DFT code, with no zero-point terms. A learned potential proposed the structures, r²SCAN+rVV10 converged them, and any other method is a single point on those. This sort of step missed our check against measurements. Against 3 measured activation energies of hydrides' and HCl's sticking on Si(001) and Ge(001), with zero-point terms added and the lowest of our mechanisms for each, r²SCAN+rVV10 was off by 0.33 eV on average (98% of their mean size), and too low in each. On the same structures the error was 0.26 eV (77%) in HSE06-D3(BJ), 0.21 eV (62%) in rev-vdW-DF2, 0.19 eV (57%) in RPBE. An apparent activation energy of sticking is only a rough measure of the saddle's energy from the gas. RPBE has no dispersion term, so can put a state that dispersion binds, as it does a large adsorbed molecule, far too high. The methods' agreement is therefore also counted without it."}], "members": [{"member": "H", "r²SCAN+rVV10": -1.88, "HSE06-D3(BJ)": -1.9, "rev-vdW-DF2": -1.49, "RPBE": -1.17, "ωB97M-V on a cluster": -1.92}, {"member": "none", "r²SCAN+rVV10": -1.73, "HSE06-D3(BJ)": -1.73, "rev-vdW-DF2": -1.37, "RPBE": -1.02}], "agreement": {"margin": 0.03, "all methods but RPBE and ωB97M-V on a cluster": {"on_each_member's_sign": {"agree": 2, "disagree": 0}, "on_each_pair's_order": {"agree": 1, "disagree": 0}}, "all methods": {"on_each_member's_sign": {"agree": 2, "disagree": 0}, "on_each_pair's_order": {"agree": 1, "disagree": 0}}, "HSE06-D3(BJ) against r²SCAN+rVV10": {"on_each_member's_sign": {"agree": 2, "disagree": 0}, "on_each_pair's_order": {"agree": 1, "disagree": 0}, "mean_difference": -0.01, "mean_absolute_difference_as_percent_of_the_mean_size": 0.6, "mean_absolute_difference_in_changes_between_members_as_percent_of_their_mean_size": 13.3}, "rev-vdW-DF2 against r²SCAN+rVV10": {"on_each_member's_sign": {"agree": 2, "disagree": 0}, "on_each_pair's_order": {"agree": 1, "disagree": 0}, "mean_difference": 0.375, "mean_absolute_difference_as_percent_of_the_mean_size": 20.8, "mean_absolute_difference_in_changes_between_members_as_percent_of_their_mean_size": 20.0}, "RPBE against r²SCAN+rVV10": {"on_each_member's_sign": {"agree": 2, "disagree": 0}, "on_each_pair's_order": {"agree": 1, "disagree": 0}, "mean_difference": 0.71, "mean_absolute_difference_as_percent_of_the_mean_size": 39.3, "mean_absolute_difference_in_changes_between_members_as_percent_of_their_mean_size": 0.0}}}]}